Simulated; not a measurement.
{"formula": "C13H11BrN2O3S", "space_group": "P2_1", "property": "electric field gradients and quadrupole couplings", "method": {"name": "r²SCAN+rVV10", "program": "dft", "known_error": "In our tests on 74 crystals, 83 quadrupole couplings of various elements lay typically 10% from the measured ones, and within 25% four times in five, though small ones can be far off."}, "notes": ["The gradients are for atoms at rest. Vzz is the tensor's principal value of largest size. A coupling is the size of eQVzz/h, for the isotope's tabulated quadrupole moment Q (Stone, IAEA, INDC(NDS)-0833, 2021). A site's number counts its element's sites in the structure's order.", "Our tests had no ²H, and no ¹⁴N in a molecule. Where water or a CH₃, NH₃ or NH₄ group turns, a measured coupling is an average, and can be far smaller.", "The remaining notes are on the crystal's structure and ground state.", "In a crystal of molecules, the gap in r²SCAN+rVV10 was typically 35 to 45% narrower than by G₀W₀ in our tests."], "caution": "Some of these results are doubtful; see the notes after them.", "values": {"sites": {"C1": {"Vzz_1e21_V_per_m2": 1.54, "asymmetry": 0.24}, "C2": {"Vzz_1e21_V_per_m2": -2.77, "asymmetry": 0.54}, "C3": {"Vzz_1e21_V_per_m2": 3.14, "asymmetry": 0.16}, "C4": {"Vzz_1e21_V_per_m2": 3.6, "asymmetry": 0.2}, "C5": {"Vzz_1e21_V_per_m2": 3.1, "asymmetry": 0.96}, "C6": {"Vzz_1e21_V_per_m2": 2.92, "asymmetry": 0.12}, "C7": {"Vzz_1e21_V_per_m2": 3.1, "asymmetry": 0.21}, "C8": {"Vzz_1e21_V_per_m2": 2.69, "asymmetry": 0.04}, "C9": {"Vzz_1e21_V_per_m2": -2.08, "asymmetry": 0.26}, "C10": {"Vzz_1e21_V_per_m2": -3.34, "asymmetry": 0.32}, "C11": {"Vzz_1e21_V_per_m2": 2.54, "asymmetry": 0.08}, "C12": {"Vzz_1e21_V_per_m2": 1.93, "asymmetry": 0.22}, "C13": {"Vzz_1e21_V_per_m2": 3.15, "asymmetry": 0.17}, "H1": {"Vzz_1e21_V_per_m2": 2.87, "asymmetry": 0.07, "isotope": "2H", "quadrupole_coupling_size_MHz": 0.199, "highest_NQR_line_MHz": 0.152}, "H2": {"Vzz_1e21_V_per_m2": 2.82, "asymmetry": 0.06, "isotope": "2H", "quadrupole_coupling_size_MHz": 0.195, "highest_NQR_line_MHz": 0.149}, "H3": {"Vzz_1e21_V_per_m2": 2.64, "asymmetry": 0.08, "isotope": "2H", "quadrupole_coupling_size_MHz": 0.182, "highest_NQR_line_MHz": 0.14}, "H4": {"Vzz_1e21_V_per_m2": 3.22, "asymmetry": 0.17, "isotope": "2H", "quadrupole_coupling_size_MHz": 0.223, "highest_NQR_line_MHz": 0.176}, "H5": {"Vzz_1e21_V_per_m2": 2.81, "asymmetry": 0.06, "isotope": "2H", "quadrupole_coupling_size_MHz": 0.194, "highest_NQR_line_MHz": 0.149}, "H6": {"Vzz_1e21_V_per_m2": 2.86, "asymmetry": 0.07, "isotope": "2H", "quadrupole_coupling_size_MHz": 0.197, "highest_NQR_line_MHz": 0.152}, "H7": {"Vzz_1e21_V_per_m2": 1.99, "asymmetry": 0.28, "isotope": "2H", "quadrupole_coupling_size_MHz": 0.138, "highest_NQR_line_MHz": 0.113}, "H8": {"Vzz_1e21_V_per_m2": 2.91, "asymmetry": 0.07, "isotope": "2H", "quadrupole_coupling_size_MHz": 0.201, "highest_NQR_line_MHz": 0.154}, "H9": {"Vzz_1e21_V_per_m2": 2.91, "asymmetry": 0.07, "isotope": "2H", "quadrupole_coupling_size_MHz": 0.201, "highest_NQR_line_MHz": 0.154}, "H10": {"Vzz_1e21_V_per_m2": 3.42, "asymmetry": 0.15, "isotope": "2H", "quadrupole_coupling_size_MHz": 0.237, "highest_NQR_line_MHz": 0.186}, "H11": {"Vzz_1e21_V_per_m2": 2.87, "asymmetry": 0.04, "isotope": "2H", "quadrupole_coupling_size_MHz": 0.198, "highest_NQR_line_MHz": 0.151}, "O1": {"Vzz_1e21_V_per_m2": 12.2, "asymmetry": 0.16, "isotope": "17O", "quadrupole_coupling_size_MHz": 7.53, "highest_NQR_line_MHz": 2.25}, "O2": {"Vzz_1e21_V_per_m2": 13.3, "asymmetry": 0.4, "isotope": "17O", "quadrupole_coupling_size_MHz": 8.23, "highest_NQR_line_MHz": 2.4}, "O3": {"Vzz_1e21_V_per_m2": 11.7, "asymmetry": 0.26, "isotope": "17O", "quadrupole_coupling_size_MHz": 7.26, "highest_NQR_line_MHz": 2.15}, "N1": {"Vzz_1e21_V_per_m2": -7.61, "asymmetry": 0.01, "isotope": "14N", "quadrupole_coupling_size_MHz": 3.76, "highest_NQR_line_MHz": 2.83}, "N2": {"Vzz_1e21_V_per_m2": -8.56, "asymmetry": 0.42, "isotope": "14N", "quadrupole_coupling_size_MHz": 4.23, "highest_NQR_line_MHz": 3.62}, "S": {"Vzz_1e21_V_per_m2": 2.95, "asymmetry": 0.11, "isotope": "33S", "quadrupole_coupling_size_MHz": 4.96, "highest_NQR_line_MHz": 2.48}, "Br": {"Vzz_1e21_V_per_m2": 73.8, "asymmetry": 0.09, "Vzz_axis": "towards a neighbouring C", "isotope": "79Br", "quadrupole_coupling_size_MHz": 551, "highest_NQR_line_MHz": 276}}}, "structure": {"cell": {"a": 6.07, "b": 4.454, "c": 23.4, "beta": 93.93}, "sites": [["C", "2a", -0.0035, 0, 0.1686], ["C", "2a", 0.029, 0.9624, 0.7129], ["C", "2a", 0.0505, 0.2004, 0.3767], ["C", "2a", 0.0835, 0.2862, 0.7918], ["C", "2a", 0.077, 0.8348, 0.9112], ["C", "2a", 0.1167, 0.3889, 0.334], ["C", "2a", 0.1405, 0.437, 0.0938], ["C", "2a", 0.1499, 0.6207, 0.8744], ["C", "2a", 0.1622, 0.5821, 0.6278], ["C", "2a", 0.2188, 0.0988, 0.1734], ["C", "2a", 0.24, 0.8332, 0.7177], ["C", "2a", 0.2866, 0.3202, 0.1361], ["C", "2a", 0.3062, 0.6444, 0.6752], ["H", "2a", 0.1612, 0.1494, 0.4137], ["H", "2a", 0.1947, 0.6077, 0.0649], ["H", "2a", 0.2609, 0.2418, 0.7956], ["H", "2a", 0.2044, 0.6923, 0.4995], ["H", "2a", 0.2793, 0.4902, 0.3376], ["H", "2a", 0.3184, 0.5396, 0.8784], ["H", "2a", 0.2751, 0.8335, 0.2356], ["H", "2a", 0.3539, 0.8738, 0.7545], ["H", "2a", 0.4547, 0.4027, 0.1409], ["H", "2a", 0.4471, 0.7613, 0.5369], ["H", "2a", 0.4694, 0.5451, 0.6786], ["O", "2a", 0.0806, 0.2014, 0.544], ["O", "2a", 0.3627, 0.9846, 0.2133], ["O", "2a", 0.4562, 0.2153, 0.5939], ["N", "2a", 0.0484, 0.6639, 0.2472], ["N", "2a", 0.3372, 0.6009, 0.5225], ["S", "2a", 0.2611, 0.3707, 0.5713], ["Br", "2a", 0.2771, 1.0013, 0.9688]], "relaxed_in": "r²SCAN+rVV10", "starting_structure": "a measured one from the Crystallography Open Database"}, "ground_state": {"method": "r²SCAN+rVV10", "program": "dft", "energy_above_hull_meV_per_atom": 279, "magnetic_order": "none"}, "notes_on_the_results": {"notes": ["Among the atoms of Br, Vzz lies along 2 different directions.", "By Löwdin's projections, Br's p orbital along the axis of Vzz holds 1.20 electrons, and the two across it 1.94 each on average. These counts move charge from anions to cations, so they compare only between sites with like neighbours, and to about 0.03 electron. In our tests such counts followed large changes of a gradient, but not always those of about 10%.", "Where the asymmetry is near 1, Vzz's sign and axis say little."]}, "run_times": {"this_property": ["r²SCAN+rVV10 single point with electric field gradients (62 atoms, 60 k-points): 31 s on 16 vCPUs (AMD EPYC).", "r²SCAN+rVV10 single point (62 atoms, 60 k-points): 49 s on 16 vCPUs (AMD EPYC).", "Together these used 21 vCPU-minutes."]}}